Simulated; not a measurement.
{"material": "amorphous Al₅₅Hf₁₈La₁₆Ti₁₁ oxide", "nominal_atomic_percent": {"Al": 20.79, "Hf": 6.81, "La": 6.05, "O": 62.19, "Ti": 4.16}, "how_its_cells_were_made": "The learned potential PET-MAD-S 1.6 cooled 6 melts of about 100 atoms (starting temperature 3100 to 3400 K) at 67 to 75 K/ps, with its pressure corrected to DFT's, to 45% of their starting temperature, and then to 300 K in a few ps. VASP, in r²SCAN+rVV10 without spin, then relaxed each glass's atoms and volume at 0 K. Springs kept the hot anions from pairing. So fast a quench leaves more disorder than a real glass has, and the composition may really crystallise or unmix.", "cell": "Number 5 of 6. One cell's values scatter about the glass's.", "atoms_in_the_cell": {"Al": 22, "Hf": 7, "La": 6, "O": 64, "Ti": 4}, "structure": {"method": "A learned potential's quench, last relaxed in r²SCAN+rVV10 by our DFT code.", "cubic_cell_side_angstrom": 10.743, "positions_angstrom": {"Al": [[0.06, 7.28, 6.65], [5.54, 2.79, 10.35], [3.0, 6.99, 5.72], [1.09, 5.03, 4.72], [2.34, 8.84, 8.33], [1.94, 4.27, 7.26], [7.18, 8.81, 8.68], [6.63, 8.34, 1.61], [5.68, 6.43, 3.83], [2.42, 3.38, 9.96], [7.6, 3.17, 1.31], [4.59, 1.43, 4.6], [9.07, 7.17, 10.37], [10.26, 9.42, 8.23], [5.39, 10.54, 10.11], [10.15, 4.02, 10.31], [3.84, 1.09, 1.42], [8.61, 6.97, 5.23], [6.6, 0.54, 2.3], [9.7, 3.83, 2.86], [9.71, 9.34, 4.87], [4.27, 4.57, 5.26]], "Hf": [[8.6, 1.12, 9.68], [1.24, 0.11, 0.19], [9.91, 0.76, 2.4], [6.96, 10.22, 5.09], [1.53, 6.28, 9.98], [3.51, 8.51, 0.94], [5.47, 2.48, 7.42]], "La": [[4.72, 6.28, 8.56], [1.8, 2.08, 4.27], [7.95, 4.74, 8.09], [9.59, 1.99, 6.48], [0.5, 7.55, 2.48], [3.85, 4.6, 1.83]], "O": [[9.46, 0.26, 8.12], [5.98, 4.25, 6.21], [7.41, 2.23, 7.49], [9.13, 5.44, 9.93], [0.01, 5.1, 3.36], [3.43, 8.1, 7.03], [2.62, 6.71, 1.35], [1.01, 5.07, 8.47], [3.19, 0.25, 4.85], [8.04, 8.58, 4.97], [4.55, 6.47, 5.12], [10.48, 9.08, 6.48], [8.05, 7.61, 0.97], [0.01, 7.13, 0.23], [5.56, 0.92, 0.94], [10.23, 2.34, 3.66], [5.15, 1.39, 9.15], [6.17, 1.11, 3.92], [7.36, 2.56, 10.36], [6.83, 9.51, 7.03], [3.35, 5.22, 6.75], [9.23, 6.45, 6.77], [5.94, 3.82, 1.08], [7.92, 3.85, 3.02], [3.37, 10.65, 0.04], [8.6, 4.03, 5.67], [8.84, 0.25, 5.03], [10.39, 9.82, 3.29], [5.37, 7.28, 2.37], [10.16, 7.51, 4.58], [7.31, 6.13, 4.45], [8.03, 1.45, 1.94], [0.88, 7.71, 8.21], [1.46, 1.79, 9.79], [0.9, 3.73, 5.91], [4.07, 2.77, 5.6], [5.45, 8.97, 0.43], [9.0, 8.46, 9.07], [9.65, 2.92, 9.01], [1.17, 1.13, 1.95], [5.36, 0.66, 6.26], [3.67, 2.66, 0.33], [9.44, 3.5, 1.13], [2.98, 7.88, 9.73], [1.33, 6.38, 5.82], [1.6, 9.17, 1.22], [6.85, 7.0, 8.69], [2.49, 8.05, 4.25], [3.21, 10.44, 7.78], [3.8, 2.0, 2.97], [1.08, 4.29, 0.13], [1.08, 10.07, 8.96], [5.22, 9.2, 8.75], [3.29, 5.06, 10.0], [3.91, 10.01, 2.42], [1.12, 1.21, 6.63], [5.14, 9.11, 5.09], [7.2, 10.37, 9.74], [6.98, 9.66, 2.77], [9.92, 0.35, 0.34], [5.37, 4.63, 3.73], [5.59, 3.97, 8.88], [2.69, 4.58, 4.09], [2.8, 2.93, 8.13]], "Ti": [[4.85, 9.69, 7.04], [3.63, 9.42, 4.09], [2.06, 1.12, 8.09], [7.17, 4.26, 4.68]]}}, "density": {"method": "The volume that VASP's r²SCAN+rVV10 gave after the learned potential's quench.", "known_error": "It was 4% from the measured density (root mean square) in 45 oxide glasses and dense films.", "g_per_cm3": 5.21}, "thermal_conductivity": {"method": "Calculated by the harmonic theory of Allen and Feldman, in r²SCAN+rVV10 without spin, by our plane-wave PAW DFT code. That relaxed the cell's atoms again at its volume, to 0.003 eV/Å, and found its force constants by perturbation theory, at 500 eV and Γ. They were interpolated to 4×4×4 wavevectors, with the long-ranged forces of the Born charges. A mode's diffusivity sums its couplings to the others by the heat flux, and we gave that sum's delta function a Gaussian's standard deviation of 1.3 meV, which is four spacings of the lower half of the modes. The modes have Bose–Einstein statistics, and the structure is frozen at every temperature. Anharmonicity, the long free paths of sound waves, any electrons' heat and a film's interfaces are left out.", "known_error": "It usually reads low, and it failed its check on films. For about 55 bulk oxide glasses at room temperature, it gave a median 0.8 of the measured value, and 0.65 to 1.1 for eight in ten. About a quarter of those were measured as diffusivities, which we multiplied by our own heat capacities. For 19 oxide and nitride films the median was 0.8 too, but that range was 0.5 to 1.6, and it predicted the changes between one laboratory's films no better than assuming none. In–Zn and In–Ga–Zn oxides read 0.45 to 0.75, and no oxide of Hf or Zr could be checked. Other temperatures are nearly unchecked, and the cold values can be much lower still, as Si₃N₄'s was at 100 K.", "at_300_k_w_per_m_k": 0.966, "along_x_y_and_z_at_300_k_w_per_m_k": [1.03, 0.958, 0.912], "by_temperature_w_per_m_k": {"100 K": 0.406, "150 K": 0.608, "200 K": 0.765, "250 K": 0.881, "300 K": 0.966, "400 K": 1.07, "500 K": 1.14, "600 K": 1.17}}, "dielectric_response": {"method": "Perturbation theory in r²SCAN+rVV10 by our DFT code, on a shifted 2×2×2 mesh, with the ions' part from the harmonic modes at Γ. One soft mode can dominate that part in a cell.", "known_error": "These weren't themselves checked against measurements. In 356 oxide cells both constants were a median 2% above those of a method in VASP, whose static constant erred by about 25% against measured oxides. That one was 1.6 to 1.8 times too high for five of nine films with much La or Zr, and only 0.4 to 0.6 of the four highest measured constants, those of Nb₂O₅, SrTa₂O₆, LaLuO₃ and a bismuth borate.", "electronic_dielectric_constant": 3.61, "static_dielectric_constant": 15.6, "mean_born_charges_e": {"Al": 2.9, "Hf": 4.65, "La": 4.14, "O": -2.15, "Ti": 4.14}}, "run_times": ["r²SCAN+rVV10 relaxation, perturbation theory with a field and Allen–Feldman sums in our DFT code (103 atoms): 539 s on 16 vCPUs (AMD EPYC)."]}